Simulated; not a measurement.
{"formula": "KAlSb4", "space_group": "Pnma", "property": "Bader charges", "method": {"name": "r²SCAN+rVV10, with Bader's analysis of the density", "program": "our DFT code", "known_error": "In our tests on over 100 crystals, our DFT code's and VASP's mean charges of an element differed by 0.01 e in the median, and by about 0.3 e at most, in perchlorates, where our DFT code's match a calculation with all the electrons."}, "notes": ["Sites are numbered by element in the order of the structure's list, and are given only where an element's atoms differ by 0.05 e or more.", "A Bader charge is not an oxidation state: in a salt it's usually smaller, and in an alloy it also counts how the atoms share the space.", "Our own script averages the atoms' charges, and gives any maximum of the density on a bond between two like atoms of a non-metal or metalloid to those atoms.", "The values leave out spin–orbit coupling.", "The remaining notes are on the crystal's structure and ground state.", "Without spin–orbit coupling, a narrow gap in r²SCAN+rVV10 of a compound of Sb, Te, Hg or Tl can be too wide as well as too narrow."], "values": {"mean_charges_e": {"K": 0.79, "Al": 1.72, "Sb": -0.63}, "charges_of_unlike_sites_e": {"Sb1": -0.62, "Sb2": -1.24, "Sb3": -0.66, "Sb4": 0.01}, "mean_basin_volumes_Å3": {"K": 22.8, "Al": 10.2, "Sb": 41.0}}, "structure": {"cell": {"a": 10.4, "b": 4.229, "c": 17.908}, "sites": [["K", "4c", 0.1797, 0.25, 0.0661], ["Al", "4c", 0.315, 0.25, 0.8689], ["Sb", "4c", 0.0344, 0.25, 0.5504], ["Sb", "4c", 0.3333, 0.25, 0.4005], ["Sb", "4c", 0.3818, 0.25, 0.7244], ["Sb", "4c", 0.4353, 0.25, 0.253]], "relaxed_in": "r²SCAN+rVV10", "starting_structure": "a calculated one from the Materials Project"}, "ground_state": {"method": "r²SCAN+rVV10", "program": "our DFT code", "energy_above_hull_meV_per_atom": 0, "magnetic_order": "none"}, "run_times": {"this_property": ["Our DFT code, r²SCAN+rVV10 single point with Bader charges (24 atoms, 60 k-points): 23 s on 16 vCPUs (AMD EPYC)."]}}